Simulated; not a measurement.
{"subject": "4H-SiC with Mn on 2.78% of the C sites (1.3×10²¹ cm⁻³)", "series": ["Dopants on 2.78% of the C sites of 4H-SiC (1.3×10²¹ cm⁻³)", "Mn on C in 4H-SiC"], "host": {"name": "4H-SiC", "space_group": "P6_3mc", "conventional_vectors_ang": {"a": [1.539, -2.665, 0.0], "b": [-3.078, 0.0, 0.0], "c": [0.0, 0.0, -10.077]}, "about": "Its lattice was relaxed beforehand in our DFT code, with r²SCAN.", "conduction_edge_at": "M", "valence_edge_at": "Γ"}, "cell": {"about": "One neutral dopant in a periodic cell with the undoped lattice, so the dopants form an ordered array, all of them substitutional, with no pairs, clusters or compensating defects. It doesn't show whether so much can be dissolved, or how much of it would be active in a real sample. In particular, one neutral dopant can't form a negative DX centre by taking another's electron.", "formula": "Si36C35Mn", "nearest_dopants_apart_ang": 9.2, "vectors_ang": [[9.233, 0.0, 0.0], [-4.617, 7.996, 0.0], [0.0, 0.0, 10.077]]}, "structure": {"method": "r²SCAN in VASP 6.6.1 (our patched build), on a k-mesh of 3×3×3, through Γ, with our own optimiser. PBEsol first relaxed 9 starts with no symmetry in a cell of 72 atoms: the dopant on each of the 2 distinct sites, and on the best one or two, with its neighbours moved out or in, with a bond broken in either of two ways, and shaken. r²SCAN then relaxed the lowest few there, each with the symmetry that it nearly had, and the best once more with no symmetry and a bond stretched. A form with less symmetry is taken only if it's lower by about 0.03 eV. In r²SCAN, a dopant whose valence differs from the replaced atom's began with a moment, and unless one is given lost it, or was lower without it. A hybrid's own relaxation, which wasn't run, might trap a carrier that this leaves free.", "known_error": "The search can miss a lower form for a dopant with two or more spare electrons. ", "site": "C 2b, beside 4 Si (hexagonal)", "point_group": "m", "keeps_the_site's_symmetry": false, "dopant's_move_ang": 0.99, "bonds_ang": ["Si 2.069", "Si 2.090", "Si 2.090", "C 2.394", "C 2.394", "Si 2.552"], "moment_bohr_magnetons": 1.0, "the_replaced_atom's_bonds_ang": ["Si 1.883", "Si 1.883", "Si 1.883", "Si 1.895"], "atoms_near_the_dopant_ang": ["Mn 0.000 0.000 0.000", "Si -0.951 0.549 -1.754", "Si 0.855 1.480 1.203", "Si -0.854 -1.480 1.203", "C 0.773 -2.226 0.420", "C 2.315 0.443 0.420", "Si -2.060 1.189 0.925", "C 0.740 1.354 -2.108", "C -0.802 -1.318 -2.108", "Si 0.759 -2.204 -1.480", "Si 2.288 0.445 -1.480", "Si 2.309 -1.333 1.062", "C 0.793 3.167 0.447", "C -2.346 -2.270 0.447", "C 2.305 -1.331 -2.108", "C 0.813 1.365 3.038", "C -0.776 -1.387 3.038", "Si 0.757 3.120 -1.448", "Si -2.324 -2.216 -1.448", "C -2.448 1.414 -2.221", "Si 0.771 -0.445 3.574", "C -2.267 3.066 0.403", "C -3.789 0.430 0.403", "C -2.247 1.297 2.889", "C 2.306 -1.331 2.942", "Si -2.329 3.141 -1.480", "Si -3.885 0.447 -1.480"], "other_forms": [{"energy_over_it_eV": 0.11, "site": "C 2b, beside 4 Si (hexagonal)", "point_group": "3m", "keeps_the_site's_symmetry": true, "dopant's_move_ang": 1.18, "bonds_ang": ["Si 2.079", "Si 2.079", "Si 2.079", "C 2.234", "C 2.234", "C 2.234", "Si 2.674", "Si 2.674", "Si 2.674", "Si 2.847"], "moment_bohr_magnetons": 1.0}, {"energy_over_it_eV": 1.26, "site": "C 2b, beside 4 Si (hexagonal)", "point_group": "3m", "keeps_the_site's_symmetry": true, "dopant's_move_ang": 0.0, "bonds_ang": ["Si 2.123", "Si 2.123", "Si 2.123", "Si 2.154"], "moment_bohr_magnetons": 1.0}], "notes": ["Another site or form lies close, and the other methods might prefer it."]}, "lattice_strain": {"method": "r²SCAN in VASP 6.6.1 (our patched build): the doped cell's stress, less the undoped cell's and corrected for the plane waves' cutoff and the forces left on its atoms, over the host's stiffness. This is the strain that would free the cell, to first order, averaged over the dopant's orientations. It includes the free carriers' own effect. The bands below are at the undoped lattice, and the gap's further change is the undoped host's under this strain, in r²SCAN.", "known_error": "Against measured lattices, for 17 dopants in Si, Ge, diamond, GaAs, GaSb and two oxides, the median error in the strain over the dopants' density was 0.25 Å³, or 9%, with every sign right, which passed our check. In those oxides, Nb's in SrTiO₃ was 1% too large, and Sn's in In₂O₃ 37% too small. It has no layered host.", "mean_linear_strain_percent": 0.326, "by_axis_percent": {"across c": 0.194, "along c": 0.59}, "linear_strain_over_the_dopants'_density_ang3": 2.43, "gap's_further_change_eV": -0.029}, "bands": {"method": "Each method is a self-consistent run in VASP 6.6.1 (our patched build) on the structure above, with a Gaussian smearing of 0.08 eV and no spin–orbit coupling. Our own script unfolds its orbitals by projecting them on the host's Bloch states. A doped cell's band edge is where most of the weight of the host's edge state has gone, so the dopant's own states may lie in the gap beyond it. Where the dopant splits degenerate states, an edge or valley is the mean of those that fold onto one k-point of the cell. Changes are from the same cell with no dopant, and an edge's own shift is against the mean potential at the cores of the host's atoms beyond the dopant's neighbours. A share on an atom is that of the weight within all the atoms' spheres. Carriers count as free where over half of their orbital (or 35%, if that gives a whole number of them) lies on the host's few states nearest the edge, or nearly all on its nearest dozen, and the edge itself holds some. Two filled orbitals that share one such state evenly count as one. The plane waves reach 430 eV, with the PAW files C_GW, Mn_pv and Si_GW. Levels are from the doped cell's valence edge, and their ranges are over the k-points that were run. The dopant's own are the states with over a quarter of their weight on it, within the energies that were looked at. For these levels, an edge that isn't well defined is taken as the undoped cell's, aligned by the potential at the cores, or, in a cell with no free carriers or partly filled band, as its lowest empty level, if that is higher.", "known_error": "Which of a dopant's carriers are bound, and its own levels, weren't checked against measurements, and one dopant in a cell can't be a mixture of charge states. Mo on 6.25% of In₂O₃'s In sites has no free electrons here in HSE06, though measured Mo-doped films have 2 to 5×10²⁰ cm⁻³. In our tests on F in ZnO and Al in Si, a cutoff of 620 eV with finer grids moved the meta-GGAs' change of gap, Fermi level and mass by at most 1%. For Al in 54 atoms of Si, a finer k-mesh moved HSE06's by 3%, 1% and under 1%. The array's shape matters. For 147 dopants in two shapes of cell, scaled to one concentration, r²SCAN's change of gap differed by a median of 0.012 eV (28% of it), and for one in ten by over 0.04 eV, or more than its own size. ", "HSE06, a screened hybrid": {"k_mesh": "2×2×2, shifted off Γ", "spin": "It was started with a moment, and the array's moments are all parallel. An edge's level is the two spins' mean.", "outcome": "It gives no free carriers.", "moment_bohr_magnetons": {"cell": 1.0, "in_the_dopant's_sphere": 1.47, "in_its_neighbours'": -0.19}, "undoped_gap_eV": 3.137, "conduction_edge": {"shift_eV": -0.146, "weight_kept_percent": 71, "on_the_dopant_percent": 14.0, "split_in_the_majority_spin_between": [{"shift_eV": -0.222, "weight_percent": 66}, {"shift_eV": 0.564, "weight_percent": 19}], "minority_spin_over_majority_eV": 0.101}, "valence_edge": {"note": "It isn't well defined, since the dopant spreads its weight over levels that lie well apart.", "split_in_the_majority_spin_between": [{"shift_eV": -0.301, "weight_percent": 14}, {"shift_eV": -0.179, "weight_percent": 22}, {"shift_eV": -0.056, "weight_percent": 17}, {"shift_eV": 0.081, "weight_percent": 24}, {"shift_eV": 0.142, "weight_percent": 13}]}, "gap_between_the_cell's_filled_and_empty_bands_at_the_k_points_run_eV": 1.567, "impurity_bands_in_the_gap": [{"spin": "majority", "range_at_its_few_k_points_eV": [0.08, 0.43], "on_the_dopant_percent": 67, "on_its_neighbours_percent": 4, "can_hold_electrons": 2}, {"spin": "minority", "range_at_its_few_k_points_eV": [0.28, 0.82], "on_the_dopant_percent": 53, "on_its_neighbours_percent": 18, "can_hold_electrons": 1}, {"spin": "minority", "range_at_its_few_k_points_eV": [0.68, 0.89], "on_the_dopant_percent": 58, "on_its_neighbours_percent": 15, "can_hold_electrons": 1}, {"spin": "minority", "range_at_its_few_k_points_eV": [1.11, 1.35], "on_the_dopant_percent": 70, "on_its_neighbours_percent": 9, "can_hold_electrons": 1}], "dopant's_own_levels": [{"shell": "d", "lies": "in the gap", "spin": "majority", "mean_eV": 0.03, "range_eV": [-0.47, 0.43], "filled_percent": 100, "on_the_dopant_percent": 60}, {"shell": "d", "lies": "in the gap", "spin": "minority", "mean_eV": 0.12, "range_eV": [-0.07, 0.28], "filled_percent": 100, "on_the_dopant_percent": 50}, {"shell": "d", "lies": "in the gap", "spin": "minority", "mean_eV": 0.78, "range_eV": [0.63, 0.86], "filled_percent": 100, "on_the_dopant_percent": 59}, {"shell": "d", "lies": "in the gap", "spin": "minority", "mean_eV": 1.27, "range_eV": [1.13, 1.34], "filled_percent": 100, "on_the_dopant_percent": 70}, {"shell": "d", "lies": "in the conduction band", "spin": "minority", "mean_eV": 3.88, "range_eV": [3.71, 3.96], "filled_percent": 0, "on_the_dopant_percent": 35}, {"shell": "d", "lies": "in the conduction band", "spin": "majority", "mean_eV": 3.94, "range_eV": [3.78, 4.05], "filled_percent": 0, "on_the_dopant_percent": 31}, {"shell": "d", "lies": "in the conduction band", "spin": "minority", "mean_eV": 4.48, "range_eV": [4.22, 4.82], "filled_percent": 0, "on_the_dopant_percent": 34}], "energies_looked_at_eV": [-1.3, 6.5], "notes": ["Its k-mesh is too coarse to give a wide band's mean level or filling, and may part one such band into several entries."]}, "r²SCAN, a meta-GGA": {"k_mesh": "3×3×3, through Γ", "spin": "It was started with a moment, and the array's moments are all parallel. An edge's level is the two spins' mean.", "outcome": "It gives no free carriers.", "moment_bohr_magnetons": {"cell": 1.0, "in_the_dopant's_sphere": 1.23, "in_its_neighbours'": -0.12}, "undoped_gap_eV": 2.605, "gap_change_eV": -0.03, "conduction_edge": {"shift_eV": -0.166, "weight_kept_percent": 69, "on_the_dopant_percent": 18.0, "split_in_the_majority_spin_between": [{"shift_eV": -0.22, "weight_percent": 65}, {"shift_eV": 0.542, "weight_percent": 19}], "minority_spin_over_majority_eV": 0.054}, "valence_edge": {"shift_eV": -0.136, "weight_kept_percent": 70, "on_the_dopant_percent": 9.0, "split_in_the_majority_spin_between": [{"shift_eV": -0.199, "weight_percent": 30}, {"shift_eV": -0.14, "weight_percent": 32}, {"shift_eV": 0.022, "weight_percent": 8}, {"shift_eV": 0.221, "weight_percent": 14}], "minority_spin_over_majority_eV": 0.02}, "gap_between_the_cell's_filled_and_empty_bands_at_the_k_points_run_eV": 0.905, "impurity_bands_in_the_gap": [{"spin": "minority", "mean_eV": 0.17, "range_eV": [0.06, 0.28], "filled_percent": 100, "on_the_dopant_percent": 50, "on_its_neighbours_percent": 15, "can_hold_electrons": 1}, {"spin": "majority", "mean_eV": 0.19, "range_eV": [0.1, 0.36], "filled_percent": 100, "on_the_dopant_percent": 55, "on_its_neighbours_percent": 12, "can_hold_electrons": 1}, {"spin": "majority", "mean_eV": 0.44, "range_eV": [0.35, 0.51], "filled_percent": 100, "on_the_dopant_percent": 66, "on_its_neighbours_percent": 9, "can_hold_electrons": 1}, {"spin": "minority", "mean_eV": 0.58, "range_eV": [0.37, 0.83], "filled_percent": 100, "on_the_dopant_percent": 51, "on_its_neighbours_percent": 19, "can_hold_electrons": 1}, {"spin": "majority", "mean_eV": 0.9, "range_eV": [0.68, 1.07], "filled_percent": 100, "on_the_dopant_percent": 78, "on_its_neighbours_percent": 3, "can_hold_electrons": 2}, {"spin": "minority", "mean_eV": 0.94, "range_eV": [0.84, 1.03], "filled_percent": 100, "on_the_dopant_percent": 65, "on_its_neighbours_percent": 13, "can_hold_electrons": 1}, {"spin": "minority", "mean_eV": 1.53, "range_eV": [1.35, 1.62], "filled_percent": 100, "on_the_dopant_percent": 74, "on_its_neighbours_percent": 8, "can_hold_electrons": 1}], "dopant's_own_levels": [{"shell": "d", "lies": "in the gap", "spin": "majority", "mean_eV": 0.53, "range_eV": [-0.38, 1.07], "filled_percent": 100, "on_the_dopant_percent": 67}, {"shell": "d", "lies": "in the gap", "spin": "minority", "mean_eV": 0.6, "range_eV": [0.06, 1.03], "filled_percent": 100, "on_the_dopant_percent": 56}, {"shell": "d", "lies": "in the gap", "spin": "minority", "mean_eV": 1.53, "range_eV": [1.35, 1.61], "filled_percent": 100, "on_the_dopant_percent": 74}, {"shell": "d", "lies": "in the conduction band", "spin": "majority", "mean_eV": 2.77, "range_eV": [2.61, 2.86], "filled_percent": 0, "on_the_dopant_percent": 30}, {"shell": "d", "lies": "in the conduction band", "spin": "minority", "mean_eV": 3.48, "range_eV": [2.8, 4.81], "filled_percent": 0, "on_the_dopant_percent": 43}, {"shell": "d", "lies": "in the conduction band", "spin": "majority", "mean_eV": 3.57, "range_eV": [3.19, 3.92], "filled_percent": 0, "on_the_dopant_percent": 33}], "energies_looked_at_eV": [-1.1, 6.1], "notes": ["The cell's own gap is narrower than that between these edges, since other states lie between them."]}, "TASK, a meta-GGA made for band gaps": {"k_mesh": "3×3×3, through Γ", "spin": "It was started with a moment, and the array's moments are all parallel. An edge's level is the two spins' mean.", "outcome": "It gives no free carriers.", "moment_bohr_magnetons": {"cell": 1.0, "in_the_dopant's_sphere": 1.43, "in_its_neighbours'": -0.21}, "undoped_gap_eV": 2.955, "conduction_edge": {"shift_eV": -0.218, "weight_kept_percent": 64, "on_the_dopant_percent": 20.0, "split_in_the_majority_spin_between": [{"shift_eV": -0.283, "weight_percent": 61}, {"shift_eV": 0.519, "weight_percent": 24}], "minority_spin_over_majority_eV": 0.089}, "valence_edge": {"note": "It isn't well defined, since the dopant spreads its weight over levels that lie well apart.", "split_in_the_majority_spin_between": [{"shift_eV": -0.231, "weight_percent": 23}, {"shift_eV": -0.164, "weight_percent": 26}, {"shift_eV": -0.035, "weight_percent": 14}, {"shift_eV": 0.125, "weight_percent": 20}]}, "gap_between_the_cell's_filled_and_empty_bands_at_the_k_points_run_eV": 0.893, "impurity_bands_in_the_gap": [{"spin": "minority", "mean_eV": 0.21, "range_eV": [0.12, 0.32], "filled_percent": 100, "on_the_dopant_percent": 49, "on_its_neighbours_percent": 19, "can_hold_electrons": 1}, {"spin": "majority", "mean_eV": 0.23, "range_eV": [0.15, 0.3], "filled_percent": 100, "on_the_dopant_percent": 66, "on_its_neighbours_percent": 8, "can_hold_electrons": 1}, {"spin": "minority", "mean_eV": 0.57, "range_eV": [0.4, 0.83], "filled_percent": 100, "on_the_dopant_percent": 50, "on_its_neighbours_percent": 20, "can_hold_electrons": 1}, {"spin": "majority", "mean_eV": 0.61, "range_eV": [0.47, 0.69], "filled_percent": 100, "on_the_dopant_percent": 81, "on_its_neighbours_percent": 4, "can_hold_electrons": 1}, {"spin": "majority", "mean_eV": 0.96, "range_eV": [0.89, 1.06], "filled_percent": 100, "on_the_dopant_percent": 77, "on_its_neighbours_percent": 3, "can_hold_electrons": 1}, {"spin": "minority", "mean_eV": 1.05, "range_eV": [0.95, 1.16], "filled_percent": 100, "on_the_dopant_percent": 64, "on_its_neighbours_percent": 14, "can_hold_electrons": 1}, {"spin": "minority", "mean_eV": 1.67, "range_eV": [1.47, 1.78], "filled_percent": 100, "on_the_dopant_percent": 76, "on_its_neighbours_percent": 7, "can_hold_electrons": 1}], "dopant's_own_levels": [{"shell": "d", "lies": "in the gap", "spin": "majority", "mean_eV": 0.34, "range_eV": [-0.61, 1.06], "filled_percent": 100, "on_the_dopant_percent": 66}, {"shell": "d", "lies": "in the gap", "spin": "minority", "mean_eV": 0.65, "range_eV": [0.12, 1.16], "filled_percent": 100, "on_the_dopant_percent": 55}, {"shell": "d", "lies": "in the gap", "spin": "minority", "mean_eV": 1.67, "range_eV": [1.47, 1.76], "filled_percent": 100, "on_the_dopant_percent": 76}, {"shell": "d", "lies": "in the conduction band", "spin": "majority", "mean_eV": 2.91, "range_eV": [2.76, 3.0], "filled_percent": 0, "on_the_dopant_percent": 32}, {"shell": "d", "lies": "in the conduction band", "spin": "minority", "mean_eV": 3.64, "range_eV": [3.02, 4.74], "filled_percent": 0, "on_the_dopant_percent": 45}, {"shell": "d", "lies": "in the conduction band", "spin": "majority", "mean_eV": 3.75, "range_eV": [3.37, 4.03], "filled_percent": 0, "on_the_dopant_percent": 32}], "energies_looked_at_eV": [-1.2, 6.2]}, "LAK, a meta-GGA made for gaps and bonding": {"k_mesh": "3×3×3, through Γ", "spin": "It was started with a moment, and the array's moments are all parallel. An edge's level is the two spins' mean.", "outcome": "It gives no free carriers.", "moment_bohr_magnetons": {"cell": 1.0, "in_the_dopant's_sphere": 1.32, "in_its_neighbours'": -0.15}, "undoped_gap_eV": 3.008, "gap_change_eV": -0.112, "conduction_edge": {"shift_eV": -0.245, "weight_kept_percent": 62, "on_the_dopant_percent": 22.0, "split_in_the_majority_spin_between": [{"shift_eV": -0.3, "weight_percent": 58}, {"shift_eV": 0.457, "weight_percent": 23}, {"shift_eV": 0.604, "weight_percent": 10}], "minority_spin_over_majority_eV": 0.061}, "valence_edge": {"shift_eV": -0.132, "weight_kept_percent": 72, "on_the_dopant_percent": 7.9, "split_in_the_majority_spin_between": [{"shift_eV": -0.193, "weight_percent": 31}, {"shift_eV": -0.135, "weight_percent": 34}, {"shift_eV": 0.287, "weight_percent": 12}], "minority_spin_over_majority_eV": 0.021}, "gap_between_the_cell's_filled_and_empty_bands_at_the_k_points_run_eV": 1.076, "impurity_bands_in_the_gap": [{"spin": "minority", "mean_eV": 0.28, "range_eV": [0.17, 0.37], "filled_percent": 100, "on_the_dopant_percent": 51, "on_its_neighbours_percent": 17, "can_hold_electrons": 1}, {"spin": "majority", "mean_eV": 0.35, "range_eV": [0.14, 0.52], "filled_percent": 100, "on_the_dopant_percent": 62, "on_its_neighbours_percent": 10, "can_hold_electrons": 2}, {"spin": "minority", "mean_eV": 0.73, "range_eV": [0.49, 0.99], "filled_percent": 100, "on_the_dopant_percent": 50, "on_its_neighbours_percent": 21, "can_hold_electrons": 1}, {"spin": "majority", "mean_eV": 0.9, "range_eV": [0.68, 1.08], "filled_percent": 100, "on_the_dopant_percent": 79, "on_its_neighbours_percent": 3, "can_hold_electrons": 2}, {"spin": "minority", "mean_eV": 1.06, "range_eV": [0.97, 1.16], "filled_percent": 100, "on_the_dopant_percent": 65, "on_its_neighbours_percent": 13, "can_hold_electrons": 1}, {"spin": "minority", "mean_eV": 1.68, "range_eV": [1.51, 1.76], "filled_percent": 100, "on_the_dopant_percent": 74, "on_its_neighbours_percent": 8, "can_hold_electrons": 1}], "dopant's_own_levels": [{"shell": "d", "lies": "in the gap", "spin": "majority", "mean_eV": 0.55, "range_eV": [-0.35, 1.08], "filled_percent": 100, "on_the_dopant_percent": 69}, {"shell": "d", "lies": "in the gap", "spin": "minority", "mean_eV": 0.72, "range_eV": [0.17, 1.16], "filled_percent": 100, "on_the_dopant_percent": 56}, {"shell": "d", "lies": "in the gap", "spin": "minority", "mean_eV": 1.68, "range_eV": [1.51, 1.76], "filled_percent": 100, "on_the_dopant_percent": 74}, {"shell": "d", "lies": "in the conduction band", "spin": "majority", "mean_eV": 3.03, "range_eV": [2.87, 3.14], "filled_percent": 0, "on_the_dopant_percent": 32}, {"shell": "d", "lies": "in the conduction band", "spin": "minority", "mean_eV": 3.82, "range_eV": [3.1, 5.16], "filled_percent": 0, "on_the_dopant_percent": 43}, {"shell": "d", "lies": "in the conduction band", "spin": "majority", "mean_eV": 3.84, "range_eV": [3.5, 4.03], "filled_percent": 0, "on_the_dopant_percent": 34}], "energies_looked_at_eV": [-1.1, 6.4], "notes": ["The cell's own gap is narrower than that between these edges, since other states lie between them."]}, "agreement": "The methods agree on the number of free carriers. At the undoped lattice the gap narrows in r²SCAN and LAK."}, "run_times": ["PBEsol relaxation of a doped cell in VASP, 9 runs (72 atoms): 494 to 1,689 s each on 8 vCPUs (AMD EPYC).", "r²SCAN relaxation of a doped cell in VASP, 4 runs (72 atoms): 864 to 1,545 s each on 32 vCPUs (AMD EPYC).", "r²SCAN bands of the doped cell in VASP (72 atoms): 715 s on 32 vCPUs (AMD EPYC).", "r²SCAN bands of the undoped cell in VASP (72 atoms): 254 s on 32 vCPUs (AMD EPYC).", "TASK bands of the doped cell in VASP (72 atoms): 705 s on 32 vCPUs (Intel Xeon).", "TASK bands of the undoped cell in VASP (72 atoms): 220 s on 32 vCPUs (AMD EPYC).", "LAK bands of the doped cell in VASP (72 atoms): 545 s on 32 vCPUs (AMD EPYC).", "LAK bands of the undoped cell in VASP (72 atoms): 433 s on 32 vCPUs (AMD EPYC).", "HSE06 bands of the doped cell in VASP (72 atoms): 32,353 s on 32 vCPUs (Intel Xeon).", "HSE06 bands of the undoped cell in VASP (72 atoms): 2,150 s on 32 vCPUs (AMD EPYC).", "r²SCAN stress of the doped cell in VASP (72 atoms): 1,294 s on 16 vCPUs (AMD EPYC).", "r²SCAN stress of the undoped cell in VASP (72 atoms): 300 s on 16 vCPUs (AMD EPYC)."]}